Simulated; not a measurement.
{"title": "SiH₃Cl(g) → SiH₃* + Cl*, at two neighbouring top atoms (bare C and bare C) on otherwise H-covered 4H-SiC(000-1)", "sort": "dissociative adsorption", "process": "epitaxy on 4H-SiC from the vapour, or its doping, pretreatment or contamination", "equation": "SiH₃Cl(g) → SiH₃* + Cl*", "surface": "H-covered 4H-SiC(000-1): the face that ends in C. Each dangling bond bears H, except at the reacting site. The site is two neighbouring top atoms (C and C), which are bare. What it costs to uncover a site isn't counted. In the equation, * marks a group on the surface.", "molecules": ["chlorosilane"], "series": [{"series": "dissociative adsorption, as the reaction changes (crystal: 4H-SiC; face: (000-1); cover of the other sites: H; at two neighbouring top atoms (bare C and bare C))", "what_changes": "the reaction", "here": "SiH₃Cl(g) → SiH₃* + Cl*"}, {"series": "dissociative adsorption, as the face changes (reaction: SiH₃Cl(g) → SiH₃* + Cl*; crystal: 4H-SiC; cover of the other sites: H)", "what_changes": "the face", "here": "(000-1), at two neighbouring top atoms (bare C and bare C)"}], "method": {"slab": "The slab has 8 atomic layers, and was built at the bulk's r²SCAN+rVV10 lattice constants. Its lowest two layers are held, as is the underside's ending of H. The top's reconstruction and cover were chosen, and weren't tested against others. For this record DFT relaxed all but the 36 held atoms of the slab's 118 (Si₄₈C₄₈H₂₂), in a periodic cell of 10.65 by 10.65 Å at 120° (0.98 nm²) that is 27.5 Å high.", "dft": "Plane-wave PAW DFT in our DFT code, with a cutoff of 510 eV (around which the plane waves fade out), a 2×2 mesh of k-points shifted from Γ by 0.5 and 0.5 of a step, Gaussian smearing of 0.02 eV and a dipole correction. Each gas is one molecule in a box, at the same cutoff. Structures were converged on r²SCAN+rVV10's own forces, to 0.03 eV/Å unless a doubt says otherwise, by our optimiser, in which a learned potential only chooses the next point. Each energy is then a single point with a search for lower electronic states, magnetic ones included. The values in HSE06-D3(BJ), rev-vdW-DF2 and RPBE are such single points on r²SCAN+rVV10's structures, and not those methods' own minima or saddles. RPBE has no dispersion term, so can put a state that dispersion binds, as it does a large adsorbed molecule, far too high.", "search": "Paths were searched with the potential PET-MAD (PET-MAD-S 1.6, learned from r²SCAN without spin), with D3(BJ) added. From 2 choices of reacting atoms it relaxed 96 poses with the bonds half made, tried to climb from 2 of them to saddles, and drove the bonds from 10 other starts, and found 11 paths, repeats included. One of the lowest paths was then tried in DFT. Each saddle has a negative curvature in DFT, and was followed down on both sides. A lower path, or another reaction altogether, may exist. Any barrier between the gas and the path's start wasn't searched for in DFT.", "zero_point_terms": "They are harmonic, from the vibrations of 12 atoms at and around the reacting bonds, with all the others held. Each is for r²SCAN+rVV10's own states, and needn't suit a method whose value is between others.", "warnings": "The optimiser's points go through the program's interface for dynamics, which can warn of a trajectory's energy whenever the search jumps to an unrelated structure. A real change of electronic state at a given structure shows against its single point, and is then listed as a doubt."}, "known_errors": ["This sort of step missed our check against measurements. Against 3 measured activation energies of hydrides' and HCl's sticking on Si(001) and Ge(001), with zero-point terms added and the lowest of our mechanisms for each, r²SCAN+rVV10 was off by 0.33 eV on average (98% of their mean size), and too low in each. On the same structures the error was 0.26 eV (77%) in HSE06-D3(BJ), 0.21 eV (62%) in rev-vdW-DF2, 0.19 eV (57%) in RPBE. An apparent activation energy of sticking is only a rough measure of the saddle's energy from the gas.", "In 94 random steps of this kind, a second search with two to four times the tries found a path more than 0.1 eV lower, or one with no barrier, in 6, where barriers averaged 1.0 eV. Six slower ones hadn't ended, and neither search can find a mechanism that wasn't among its routes.", "On our structures, mostly of non-metals, VASP's single points repeated 133 of r²SCAN+rVV10's barriers to 0.008 eV on average (1% of their mean size), and 159 reaction energies to 0.012 eV (1%). A finer k-mesh moved such values by under 0.01 eV on average (under 1%), and by 0.17 eV at most.", "Energies are electronic ones, extrapolated to no smearing, with no zero-point, thermal or entropy terms and no spin–orbit coupling. They hold for this slab and coverage, and the slab's size wasn't varied for this case."], "doubts": ["Some of these results are doubtful; see the notes after them."], "reacting_bonds": {"site_and_mechanism": "SiH₃ goes to a surface C atom and Cl to the other", "bonds_to_form": ["Si119–C1", "Cl120–C6"], "bonds_to_break": ["Si119–Cl120"]}, "outcome": "One saddle was found on the path.", "values": [{"quantity": "barrier", "definition": "The energy of the saddle less that of the path's start.", "eV": {"r²SCAN+rVV10": 0.56, "HSE06-D3(BJ)": 0.56, "rev-vdW-DF2": 0.5, "RPBE": 0.77}, "agreement": "The slab's 3 methods with dispersion span 0.06 eV, or 11% of r²SCAN+rVV10's value.", "zero_point_term_to_add_eV": {"r²SCAN+rVV10": -0.05}}, {"quantity": "saddle's energy from the gas", "definition": "The energy of the saddle less that of the reactants apart. It's negative where the saddle lies below the gas's level.", "eV": {"r²SCAN+rVV10": 0.25, "HSE06-D3(BJ)": 0.1, "rev-vdW-DF2": 0.18, "RPBE": 0.97}, "agreement": "The slab's 3 methods with dispersion agree on the sign, and span 0.15 eV, or 60% of r²SCAN+rVV10's value. RPBE, without dispersion, has the same sign as r²SCAN+rVV10.", "zero_point_term_to_add_eV": {"r²SCAN+rVV10": -0.03}}, {"quantity": "reverse barrier", "definition": "The energy of the saddle less that of the path's end.", "eV": {"r²SCAN+rVV10": 3.0, "HSE06-D3(BJ)": 3.28, "rev-vdW-DF2": 3.13, "RPBE": 2.85}, "agreement": "The slab's 3 methods with dispersion span 0.28 eV, or 9% of r²SCAN+rVV10's value.", "zero_point_term_to_add_eV": {"r²SCAN+rVV10": -0.1}}, {"quantity": "largest rise", "definition": "Each method's own largest rise from one state to a later one, between the reactants and the products, among the states that it calculated. In r²SCAN+rVV10 it's from the path's start to the saddle.", "eV": {"r²SCAN+rVV10": 0.56, "HSE06-D3(BJ)": 0.56, "rev-vdW-DF2": 0.5, "RPBE": 0.97}, "agreement": "The slab's 3 methods with dispersion span 0.06 eV, or 11% of r²SCAN+rVV10's value.", "zero_point_term_to_add_eV": {"r²SCAN+rVV10": -0.05}}, {"quantity": "adsorption energy", "definition": "The energy of the path's start less that of the reactants apart. It's negative where the gas binds, before it reacts. Only places near the reacting sites were searched.", "eV": {"r²SCAN+rVV10": -0.32, "HSE06-D3(BJ)": -0.46, "rev-vdW-DF2": -0.32, "RPBE": 0.2}, "agreement": "The slab's 3 methods with dispersion agree on the sign, and span 0.14 eV, or 44% of r²SCAN+rVV10's value. RPBE, without dispersion, has the opposite sign to r²SCAN+rVV10.", "zero_point_term_to_add_eV": {"r²SCAN+rVV10": 0.02}}, {"quantity": "reaction energy", "definition": "The energy of the path's end less that of the reactants apart. It's negative where the step releases energy. The product is the minimum in which this path ends, and may not be the lowest.", "eV": {"r²SCAN+rVV10": -2.76, "HSE06-D3(BJ)": -3.18, "rev-vdW-DF2": -2.95, "RPBE": -1.88}, "agreement": "The slab's 3 methods with dispersion agree on the sign, and span 0.42 eV, or 15% of r²SCAN+rVV10's value. RPBE, without dispersion, has the same sign as r²SCAN+rVV10.", "zero_point_term_to_add_eV": {"r²SCAN+rVV10": 0.07}}], "rate_constants": {"about": "log₁₀ of rates in s⁻¹ over one saddle at one site, by harmonic transition-state theory. Each takes its method's energies, and r²SCAN+rVV10's quantum vibrations of the atoms that the zero-point terms cover, with those under 50 cm⁻¹ raised to that. The spread is that of the methods with dispersion. It isn't the whole error, since tunnelling, other paths, anharmonic motion and the other atoms' entropy are left out. None is given where a barrier is too low for the theory, or from a molecule that the method binds by under 3kT. They haven't been checked against measurements, and aren't rates of growth or etching.", "tables": [{"of": "From the gas over the saddle. It's for a free site and an ideal gas at 1 Torr, and holds while adsorbed molecules mostly desorb again. None is given where they would mostly fill the site.", "rates": [{"celsius": 1100, "log10_per_second": {"r²SCAN+rVV10": 1.6, "HSE06-D3(BJ)": 2.1, "rev-vdW-DF2": 1.8, "RPBE": -1.1}, "spread_in_decades": 0.5}, {"celsius": 1350, "log10_per_second": {"r²SCAN+rVV10": 1.8, "HSE06-D3(BJ)": 2.3, "rev-vdW-DF2": 2.0, "RPBE": -0.4}, "spread_in_decades": 0.5}, {"celsius": 1600, "log10_per_second": {"r²SCAN+rVV10": 2.0, "HSE06-D3(BJ)": 2.4, "rev-vdW-DF2": 2.2, "RPBE": 0.1}, "spread_in_decades": 0.4}]}, {"of": "From the path's start over the saddle. The molecule can desorb instead, so this doesn't rank gases by how readily they react.", "rates": [{"celsius": 1100, "log10_per_second": {"r²SCAN+rVV10": null, "HSE06-D3(BJ)": 10.0, "rev-vdW-DF2": null, "RPBE": null}}, {"celsius": 1350, "log10_per_second": {"r²SCAN+rVV10": null, "HSE06-D3(BJ)": 10.3, "rev-vdW-DF2": null, "RPBE": null}}]}, {"of": "Backwards from the path's end over the saddle.", "rates": [{"celsius": 1100, "log10_per_second": {"r²SCAN+rVV10": 3.6, "HSE06-D3(BJ)": 2.6, "rev-vdW-DF2": 3.2, "RPBE": 4.2}, "spread_in_decades": 1.0}, {"celsius": 1350, "log10_per_second": {"r²SCAN+rVV10": 5.3, "HSE06-D3(BJ)": 4.4, "rev-vdW-DF2": 4.9, "RPBE": 5.8}, "spread_in_decades": 0.9}, {"celsius": 1600, "log10_per_second": {"r²SCAN+rVV10": 6.5, "HSE06-D3(BJ)": 5.8, "rev-vdW-DF2": 6.2, "RPBE": 7.0}, "spread_in_decades": 0.7}]}]}, "notes": ["rev-vdW-DF2's values are less sure, since the program warned of the path's start and the saddle (changed order).", "RPBE's values are less sure, since the program warned of the saddle (changed order)."], "states": {"about": "All of these are r²SCAN+rVV10's, unless a key names another method. An atom's number is its place in the cell, and a bonded neighbour is any atom within about 1.3 times the sum of the covalent radii, which at a saddle can be a mere contact. Energies count from the surface before the step, with any arriving gas far away. An imaginary wavenumber is from DFT's curvature along a direction that the optimiser's model gave, so its size is a lower limit. Stiff vibrations are the harmonic ones above 1300 cm⁻¹, of the atoms around the reacting bonds alone. Atoms' moments are Hirshfeld's. A slab's gap and edges are those of the whole thin slab at its k-points, surface states and underside included, so they aren't the material's own. Those points omit Γ, so they can overstate even the slab's gap, and serve only to compare states. Where a molecule has no bound empty level, its LUMO is a state of its box. The dipole is the whole cell's, and is positive where its positive end is on top.", "in_order": [{"state": "the surface before the step", "is": "a minimum", "bonded_neighbours_Å": {"C1": "Si16 1.84, Si23 1.84, Si13 1.84", "C6": "Si16 1.84, Si20 1.84, Si17 1.84"}, "bader_charges_e": {"C1": -2.32, "C6": -2.32}, "moments_muB": {"cell": 2.0, "C1": 0.59, "C6": 0.59, "Si16": 0.11}, "gap_eV": {"r²SCAN+rVV10": 1.25, "HSE06-D3(BJ)": 1.88}, "band_edges_from_the_vacuum_eV": {"r²SCAN+rVV10": {"highest_filled": -4.38, "lowest_empty": -3.13}, "HSE06-D3(BJ)": {"highest_filled": -4.73, "lowest_empty": -2.85}}, "dipole_e_Å": 1.0}, {"state": "the arriving gas", "is": "a molecule of SiH₃Cl", "lengths_Å": {"Si119–Cl120": 2.05}, "stiff_vibrations_per_cm": [2246, 2255, 2256], "bonded_neighbours_Å": {"Si119": "H122 1.48, H121 1.48, H123 1.48, Cl120 2.05", "Cl120": "Si119 2.05"}, "bader_charges_e": {"Si119": 2.84, "Cl120": -0.79}, "homo_lumo_gap_eV": {"r²SCAN+rVV10": 7.31, "HSE06-D3(BJ)": 7.88}}, {"state": "the path's start", "is": "a minimum", "energy_eV": -0.32, "lengths_Å": {"Si119–C1": 3.43, "Cl120–C6": 3.38, "Si119–Cl120": 2.06}, "stiff_vibrations_per_cm": [2229, 2253, 2262], "bonded_neighbours_Å": {"C1": "Si16 1.84, Si23 1.84, Si13 1.84", "C6": "Si16 1.84, Si20 1.84, Si17 1.84", "Si119": "H122 1.48, H121 1.48, H123 1.48, Cl120 2.06", "Cl120": "Si119 2.06"}, "bader_charges_e": {"C1": -2.32, "C6": -2.31, "Si119": 2.84, "Cl120": -0.79, "sum over the atoms from the gas": -0.01}, "moments_muB": {"cell": 2.0, "C6": 0.59, "C1": 0.57}, "gap_eV": {"r²SCAN+rVV10": 1.2, "HSE06-D3(BJ)": 1.84}, "dipole_e_Å": 0.97}, {"state": "the saddle", "is": "a saddle", "energy_eV": 0.25, "lengths_Å": {"Si119–C1": 2.26, "Cl120–C6": 3.31, "Si119–Cl120": 2.08}, "angles_deg": {"Cl120–Si119–C1": 112, "Si119–Cl120–C6": 88}, "imaginary_wavenumber_per_cm": 257, "stiff_vibrations_per_cm": [1982, 2085, 2095], "bonded_neighbours_Å": {"C1": "Si16 1.87, Si13 1.87, Si23 1.87, Si119 2.26", "C6": "Si16 1.83, Si20 1.84, Si17 1.84", "Si119": "H122 1.50, H121 1.50, H123 1.51, Cl120 2.08, C1 2.26", "Cl120": "Si119 2.08"}, "bader_charges_e": {"C1": -2.42, "C6": -2.31, "Si119": 2.73, "Cl120": -0.79, "sum over the atoms from the gas": 0.08}, "moments_muB": {"cell": 2.0, "C6": 0.58, "C1": 0.35, "Si119": 0.11, "H122": 0.11}, "gap_eV": {"r²SCAN+rVV10": 0.53, "HSE06-D3(BJ)": 1.1}, "dipole_e_Å": 0.63}, {"state": "the path's end", "is": "a minimum", "energy_eV": -2.76, "lengths_Å": {"Si119–C1": 1.88, "Cl120–C6": 1.84, "Si119–Cl120": 3.31}, "stiff_vibrations_per_cm": [2187, 2212, 2216], "bonded_neighbours_Å": {"C1": "Si119 1.88, Si16 1.88, Si13 1.89, Si23 1.90", "C6": "Cl120 1.84, Si20 1.89, Si17 1.89, Si16 1.89", "Si119": "H122 1.48, H121 1.48, H123 1.49, C1 1.88", "Cl120": "C6 1.84"}, "bader_charges_e": {"C1": -2.88, "C6": -1.93, "Si119": 2.8, "Cl120": -0.33, "sum over the atoms from the gas": 0.36}, "gap_eV": {"r²SCAN+rVV10": 3.18, "HSE06-D3(BJ)": 3.77}, "dipole_e_Å": 0.71}]}, "structures": {"about": "Positions in Å of the reacting groups and the atoms that hold them, with the vacuum along +z. The slab is periodic in its plane, so two bonded atoms may be printed a cell apart. The minima and saddles are r²SCAN+rVV10's.", "the path's start": "C1 3.55 0.00 15.50; C6 3.55 3.08 15.48; Si13 1.76 0.00 15.05; Si16 4.45 1.54 15.06; Si17 1.76 3.07 15.05; Si20 4.45 4.63 15.05; Si23 4.45 -1.55 15.05; Si119 3.51 0.01 18.93; Cl120 3.57 2.05 18.70; H121 2.27 -0.51 18.32; H122 4.71 -0.59 18.30; H123 3.51 -0.28 20.38", "the saddle": "C1 3.55 0.00 15.61; C6 3.55 3.08 15.48; Si13 1.76 0.00 15.06; Si16 4.46 1.54 15.07; Si17 1.76 3.08 15.05; Si20 4.45 4.63 15.05; Si23 4.45 -1.55 15.06; Si119 3.58 0.06 17.88; Cl120 3.54 2.01 18.61; H121 2.12 -0.18 17.61; H122 5.03 -0.09 17.54; H123 3.63 -0.89 19.05", "the path's end": "C1 3.55 -0.01 15.73; C6 3.55 3.09 15.61; Si13 1.78 0.00 15.07; Si16 4.45 1.52 15.07; Si17 1.75 3.08 15.03; Si20 4.45 4.64 15.03; Si23 4.44 -1.54 15.06; Si119 3.55 -0.13 17.60; Cl120 3.54 3.18 17.45; H121 2.34 0.47 18.22; H122 4.76 0.48 18.22; H123 3.56 -1.55 18.04"}, "notes_on_the_results": {"doubts": ["The total spin changes between the saddle and the path's end. The crossing between the spin states wasn't calculated, and may lie higher or slow the step.", "The program warned of the electronic state or energy of the saddle (changed order)."]}, "run_times": ["relaxations with the learned potential PET-MAD and D3(BJ) (118 atoms): 44 s on 8 vCPUs (AMD EPYC).", "r²SCAN+rVV10 relaxation in our DFT code, with the learned potential PET-MAD choosing the steps, 6 runs (118 to 123 atoms): 51 to 347 s each on 16 vCPUs (AMD EPYC).", "r²SCAN+rVV10 single point in our DFT code, with a search for lower electronic states, 9 runs (118 to 123 atoms): 113 to 643 s each on 16 vCPUs (AMD EPYC, Intel Xeon).", "search for the step's paths with the learned potential PET-MAD and D3(BJ) (123 atoms): 1,438 s on 16 vCPUs (AMD EPYC).", "r²SCAN+rVV10 relaxation of a molecule in our DFT code, with the learned potential PET-MAD choosing the steps (5 atoms): 15 s on 8 vCPUs (AMD EPYC).", "r²SCAN+rVV10 single point of a molecule in our DFT code, with a search for lower electronic states (5 atoms): 17 s on 8 vCPUs (AMD EPYC).", "r²SCAN+rVV10 search for saddles and their ends in our DFT code, with the learned potential PET-MAD choosing the steps (123 atoms): 1,686 s on 16 vCPUs (AMD EPYC).", "rev-vdW-DF2 single point of a molecule in our DFT code, with a search for lower electronic states (5 atoms): 19 s on 8 vCPUs (AMD EPYC).", "RPBE single point of a molecule in our DFT code, with a search for lower electronic states (5 atoms): 10 s on 8 vCPUs (AMD EPYC).", "HSE06-D3(BJ) single point of a molecule in our DFT code, with a search for lower electronic states (5 atoms): 18 s on 8 vCPUs (AMD EPYC).", "rev-vdW-DF2 single point in our DFT code, with a search for lower electronic states (118 atoms): 95 s on 16 vCPUs (AMD EPYC).", "RPBE single point in our DFT code, with a search for lower electronic states (118 atoms): 70 s on 16 vCPUs (AMD EPYC).", "HSE06-D3(BJ) single point in our DFT code, with a search for lower electronic states (118 atoms): 18 s on one H100.", "rev-vdW-DF2 single points on 3 structures in our DFT code, with a search for lower electronic states (123 atoms): 340 s on 16 vCPUs (AMD EPYC).", "RPBE single points on 3 structures in our DFT code, with a search for lower electronic states (123 atoms): 278 s on 16 vCPUs (AMD EPYC).", "HSE06-D3(BJ) single points on 3 structures in our DFT code, with a search for lower electronic states (123 atoms): 59 s on one H100.", "r²SCAN+rVV10 force constants by finite differences in our DFT code, 4 runs (118 to 123 atoms): 555 to 1,856 s each on 16 vCPUs (AMD EPYC, Intel Xeon).", "r²SCAN+rVV10 force constants by finite differences in our DFT code (5 atoms): 81 s on 8 vCPUs (AMD EPYC)."]}